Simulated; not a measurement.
{"formula": "Sr2Ti2O5", "space_group": "P4/mmm", "property": "relaxed structure and formation energy", "method": {"name": "r²SCAN+U (U = 1.4 eV on Ti)", "program": "dft", "known_error": "On oxides and halides with a U in our tests, it missed measured formation enthalpies by 0.03 eV per atom and volumes by 1% on average. Its competing phases and elements may have used any of our builds. Put on one zero, their energies agreed within 0.13 meV per atom in nine of ten, but about one magnetic run in fifty ended in another state."}, "notes": ["A learned potential took the relaxation's first steps, and DFT finished it. No distortion of lower symmetry was looked for, except any that an order of spins or orbitals brings, so the crystal may be unstable against one.", "The hull is built from a list of measured and predicted phases of these elements, in the same method. Most of those were relaxed by a learned potential and then loosely by DFT, which in a few left the potential's cell as it was.", "The energies of the metals with a U, and of O₂, F₂ and Cl₂, each have a shift that is fitted to measured formation enthalpies.", "The states at the Fermi level are averaged over about 0.1 eV.", "A label such as Sr1 counts that element's sites, in the structure's order.", "The formation energy is relative to fcc Sr (ferromagnetic in r²SCAN, unlike the real metal; the moments lower that metal by about 8 meV per Sr atom), Ti's fitted energy and O₂'s fitted energy.", "r²SCAN+U can choose the wrong magnetic order, or give one to a crystal that really has none."], "caution": "Some of these results are doubtful; see the notes after them.", "structure": {"cell": {"a": 3.928, "c": 7.649}, "sites": [["Sr", "1a", 0, 0, 0], ["Sr", "1b", 0, 0, 0.5], ["Ti", "2h", 0.5, 0.5, 0.2553], ["O", "1c", 0.5, 0.5, 0], ["O", "4i", 0, 0.5, 0.2691]], "relaxed_in": "r²SCAN+U (U = 1.4 eV on Ti)", "before_relaxation": {"source": "a calculated one from the Open Quantum Materials Database", "space_group": "P4/mmm", "cell": {"a": 3.94, "c": 7.554}, "sites": [["Sr", "1a", 0, 0, 0], ["Sr", "1b", 0, 0, 0.5], ["Ti", "2h", 0.5, 0.5, 0.2573], ["O", "1c", 0.5, 0.5, 0], ["O", "4i", 0, 0.5, 0.2719]]}}, "values": {"formation_energy_eV_per_atom": -3.157, "energy_above_hull_meV_per_atom": 78, "band_gap_eV": 0.0, "states_at_fermi_level_per_eV_per_atom": 0.15, "unenhanced_sommerfeld_coefficient_mJ_per_K2_per_mol_of_atoms": 0.36, "density_g_per_cm3": 4.94, "volume_Å3_per_atom": 13.11, "magnetic_order": "antiferromagnetic", "kind_of_order_is_decided_in_this_method": true, "net_moment_μB_per_formula_unit": 0.0, "dimensions_of_bonding": 3, "is_polar": false, "nearest_neighbours_Å": {"Ti–O": 1.95, "Sr–O": 2.64}, "neighbours": {"Sr1": "12 O (4 at 2.78 and 8 at 2.84 Å) [SrO₁₂ cuboctahedron]", "Sr2": "8 O at 2.64 Å [distorted SrO₈ cube]", "Ti": "5 O (1 at 1.95 and 4 at 1.97 Å) [TiO₅ square pyramid]", "O1": "2 Ti at 1.95 Å (180° apart) and 4 Sr at 2.78 Å", "O2": "2 Ti at 1.97 Å (174° apart) and 4 Sr (2 at 2.64 and 2 at 2.84 Å)"}, "shortest_distances_of_other_pairs_Å": {"Sr–Ti": 3.35, "Ti–Ti": 3.74, "Sr–Sr": 3.82}, "lowest_mixture_of_other_formulas": [{"formula": "Sr4Ti3O10", "space_group": "I4/mmm", "share_of_atoms": 0.944, "formation_energy_eV_per_atom": -3.425, "structure_is_from": "the Materials Project"}, {"formula": "Ti", "share_of_atoms": 0.056}], "energy_above_that_mixture_meV_per_atom": 78}, "notes_on_the_results": {"notes": ["Through its 12 O, Sr1 shares faces with 6 Sr and 8 Ti, and corners with 12 Sr. Through its 8 O, Sr2 shares faces with 2 Sr, edges with 4 Sr and 8 Ti, and corners with 8 Sr. Through its 5 O, Ti shares faces with 4 Sr, edges with 4 Sr, and corners with 5 Ti (Ti–O–Ti 174 to 180°).", "Another structure of this formula, one from the Materials Project in space group Cm, lies 15 meV per atom below the crystal. That structure has a formation energy of −3.172 eV per atom and 13.6 Å³ per atom, and is listed with 18 atoms in its primitive cell. On its own mesh of k-points, that structure's gap is 0.1 eV in r²SCAN+U (a full calculation may find another magnetic order, and a gap that differs by about 1 eV).", "The relaxed crystal is itself among the listed phases, one from OQMD.", "The lowest calculated mixture of competing phases rests on the fitted energy of Ti, with which that metal's compounds are usually off by 0.1 eV for each of its atoms, and seldom by over 0.3. Alloys and other metal-rich compounds of Ti are left out in r²SCAN+U, and one of them might lower the mixture.", "Occupations of the d shells' natural orbitals, out of 1 for each spin, with U = 1.4 eV on Ti: Ti, majority 0.43, 0.30 × 2, 0.27, 0.16 and minority 0.30, 0.26, 0.15, 0.14 × 2.", "The electrons with a U may settle in several states, and this is the lowest that a search found in this cell.", "It has no gap, as the valence and conduction bands overlap, by at least 0.31 eV.", "The crystal comes out as a metal with its U, which suits insulators: a U favours moments, and an order of charges or orbitals that would open a gap can be missed."]}, "run_times": {"relaxation_and_ground_state": ["The learned potential PET-MAD, first guess at the structure, which DFT may not use (9 atoms): 9 s on 4 vCPUs (Intel Xeon).", "r²SCAN+U single point (9 atoms, 72 k-points, spin-polarised): 15 s on 4 vCPUs (AMD EPYC).", "r²SCAN+U search for the lowest filling of the orbitals, 2 runs (spin-polarised, light settings): 7 s (18 atoms, 16 k-points) and 9 s (9 atoms, 18 k-points) on 4 vCPUs (AMD EPYC).", "r²SCAN+U single point, 19 runs: from 7 s (9 atoms, 144 k-points, light settings) to 29 s (18 atoms, 72 k-points, spin-polarised, light settings) on 4 vCPUs (AMD EPYC), summing to 5.4 min.", "r²SCAN+U single point (18 atoms, 392 k-points, spin-polarised): 15 s on 16 vCPUs (AMD EPYC).", "r²SCAN+U relaxation, 2 runs (spin-polarised): 10 s (9 atoms, 300 k-points, 4 steps) and 34 s (18 atoms, 392 k-points, 5 steps) on 16 vCPUs (AMD EPYC).", "r²SCAN+U relaxation (9 atoms, 384 k-points, 4 steps): 15 s on 4 vCPUs (AMD EPYC).", "r²SCAN+U single point with band energies, 3 runs (18 atoms, 392 k-points, spin-polarised): from 14 s (bands at 14 k-points) to 81 s (bands at 328 k-points) on 16 vCPUs (AMD EPYC), summing to 2.1 min.", "Together these used 74 vCPU-minutes."]}}